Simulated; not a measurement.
{"formula": "Sc3MnZn2", "space_group": "P4/mmm", "property": "magnetocrystalline anisotropy and orbital moments", "method": {"name": "r²SCAN with spin–orbit coupling, in the projected form, by second variation, summed by tetrahedra", "program": "dft", "known_error": "On 20 ferromagnetic metals in our tests, given their measured structures and orders, it had the measured easy direction for 16 and the anisotropy constant within a factor of two for 10, but another order can reverse its sign. r²SCAN has no unique form for spins that can tilt. On 60 random magnets with small cells, in the DFT code but with smearing, older PAW data and coarser k-meshes, the spin–orbit part in its multicollinear form, which we trust less, differed from the projected form's by a median of 21%, and had the other sign for 6. In the projected form, second variation came within 10% of self-consistent runs for 56 of the 58 of those that had both."}, "notes": ["These values belong to the calculated collinear order, which may well not be the real one, and another order would have others.", "The anisotropy is for 0 K, and includes the dipolar energy. We haven't tested the orbital moments against measurements.", "An element's sites are numbered as they come in the structure.", "The remaining notes are on the crystal's structure and ground state.", "r²SCAN can give a metal moments that are too large, or that the real one lacks, and can choose the wrong order."], "caution": "The crystal's structure or ground state is in some doubt; see the notes after the results.", "values": {"anisotropy_constant_MJ_per_m3": -0.11, "anisotropy_energy_meV_per_magnetic_atom": -0.08, "easy_plane_at_right_angles_to": "c", "direction_is_clear_of_the_k_point_error": true, "orbital_moments_μB": {"spins along c": {"Mn": 0.012}, "spins along a": {"Mn": 0.012}}}, "structure": {"cell": {"a": 3.354, "c": 10.027}, "sites": [["Sc", "1a", 0, 0, 0], ["Sc", "2g", 0, 0, 0.3316], ["Mn", "1d", 0.5, 0.5, 0.5], ["Zn", "2h", 0.5, 0.5, 0.1663]], "relaxed_in": "r²SCAN", "starting_structure": "a calculated one from the Alexandria database"}, "ground_state": {"method": "r²SCAN", "program": "dft", "energy_above_hull_meV_per_atom": 30, "magnetic_order": "antiferromagnetic", "kind_of_order_is_decided_in_this_method": false}, "notes_on_the_results": {"notes": ["In the calculated order, spins are parallel out to 9.49 Å, and opposed in all of the Mn–Mn pairs at 10.03 Å and in none at 10.06 Å. The real crystal's pattern can be another.", "Spin–orbit coupling is added to the collinear state by second variation. In r²SCAN the spin moments within atomic spheres are Sc2 ±0.26, Mn ±3.89 μB.", "The spins lie in the plane at right angles to c. Along c they cost 0.080 meV per magnetic atom more, so K = −0.114 MJ/m³, to within about 0.001 from the k-points and how they are summed.", "In meV per magnetic atom, the energy along a less that along c is made of +0.033 from spin–orbit coupling in second variation with smearing, +0.000 from removing the smearing and −0.113 from the dipolar fields between the atoms (without a sample's shape). Half the change in each element's spin–orbit energy is Sc −0.007, Mn +0.038, Zn +0.003. That splits what two elements cause together equally between them, and would add up to the first part if second order were exact.", "Orbital moments are means over a site's atoms, projected on orthogonalised (Löwdin) atomic orbitals, in second variation, and positive where parallel to the atom's spin.", "The dipolar part is summed over the spin density of the run without spin–orbit coupling. It leaves out each atom's field on itself, taking an atom to be all the points that lie nearest to it. With touching spheres as the atoms, it would be −0.109 meV per magnetic atom, in place of −0.113.", "In its projected form, r²SCAN sees the spin density only along the direction that is being tested, so a tilt of the spins away from that direction has no exchange field.", "The finest k-mesh has 1,296 points. The directions' energies are summed on it by tetrahedra, which have no smearing but converge more slowly with the k-mesh. The density, the spin and orbital moments and the elements' shares have a Gaussian smearing of 0.1 eV. The PAW data and the cutoff, of 528 eV, are the defaults of the DFT code.", "The remaining notes are on the crystal's structure and ground state.", "The magnetic order is undecided, since the lowest states are too close to rank with confidence."]}, "run_times": {"this_property": ["r²SCAN single point (12 atoms, 162 k-points, spin-polarised): 76 s on 4 vCPUs (Intel Xeon).", "NumPy and SciPy, dipolar sum over the spin density: 15 s on 4 vCPUs (Intel Xeon).", "r²SCAN single point with force-theorem magnetic anisotropy, continued from the converged state, 2 runs (12 atoms, 162 k-points, spin-polarised): 4.1 min and 9.6 min (1,296-point k-mesh for the non-self-consistent bands) on 4 vCPUs (Intel Xeon).", "Together these used 61 vCPU-minutes."]}}